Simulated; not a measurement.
{"formula": "La3VO5(OH)3", "space_group": "P2_1/m", "property": "band gap and magnetic moments under pressure", "method": {"name": "r²SCAN+U (U = 1 eV on V), from cells of slightly less and more volume with the shape and atoms relaxed, at 0 K", "program": "dft", "known_error": "In our tests of r²SCAN on nine mostly stiff crystals without moments, the gap's dE/d ln V was on average 1.0 eV from the measured one and its dE/dP 7 meV per GPa, though a soft crystal's error per GPa can be many times that, and those tests say nothing of a magnet's slopes."}, "notes": ["The remaining notes are on the crystal's structure and ground state.", "r²SCAN+U can choose the wrong magnetic order, or give one to a crystal that really has none.", "A U can give moments to a compound with one d electron that really has none, as it does the metal SrVO₃, and VO₂, whose ions really pair."], "caution": "The crystal's structure or ground state is in some doubt; see the notes after the results.", "values": {"gap_slope_with_pressure_meV_per_GPa": -27.6, "gap_slope_with_log_volume_eV": 2.61, "least_direct_gap_slope_with_log_volume_eV": 2.53, "log_moment_slope_with_log_volume": 0.28, "hydrostatic_bulk_modulus_GPa": 94.4}, "structure": {"cell": {"a": 5.689, "b": 10.685, "c": 6.405, "beta": 104.53}, "sites": [["La", "2e", 0.2235, 0.25, 0.1993], ["La", "4f", 0.3114, 0.0435, 0.6984], ["V", "2e", 0.8092, 0.25, 0.5284], ["O", "2e", 0.4624, 0.25, 0.9118], ["O", "2e", 0.9457, 0.25, 0.7975], ["O", "4f", 0.0112, 0.628, 0.5962], ["O", "4f", 0.2651, 0.021, 0.0692], ["O", "4f", 0.4565, 0.6325, 0.5397], ["H", "2e", 0.6329, 0.25, 0.9133], ["H", "4f", 0.155, 0.5412, 0.0989]], "relaxed_in": "r²SCAN+U (U = 1 eV on V)", "starting_structure": "a calculated one from the Materials Project"}, "ground_state": {"method": "r²SCAN+U", "program": "dft", "energy_above_hull_meV_per_atom": 0, "band_gap_eV": 1.86, "magnetic_order": "ferromagnetic", "kind_of_order_is_decided_in_this_method": false}, "notes_on_the_results": {"notes": ["With 2% less and more volume (steps of 0.02 in ln V), and the shape and atoms relaxed, in the same magnetic order, the pressure changes by +1.97 and −1.81 GPa, which is a bulk modulus of 94.4 GPa. Each 1% of volume changes a by 0.37%, b by 0.39% and c by 0.23%, and the angles too.", "The r²SCAN+U gap changes by −53 meV when squeezed and by +51 meV when stretched, so dE/d ln V is 2.61 eV and dE/dP is −27.6 meV per GPa.", "The least direct gap changes by −51 meV when squeezed and by +50 meV when stretched, so its dE/d ln V is 2.53 eV and its dE/dP is −26.7 meV per GPa.", "The integral of the spin density's size, which is 0.08 μB per atom, changes by −0.56% when squeezed and by +0.58% when stretched, so d ln m/d ln V is 0.28. The net moment doesn't change.", "The remaining notes are on the crystal's structure and ground state.", "The magnetic order is undecided, since the lowest states are too close to rank with confidence.", "The gap depends on the order: in r²SCAN+U and on the same k-points, another state, with opposed spins and no net moment, has a gap that is 0.05 eV wider."]}, "run_times": {"this_property": ["r²SCAN+U relaxation in a fixed cell, 7 runs (30 atoms, 120 k-points, spin-polarised): from 70 s (3 steps) to 2.4 min (6 steps) on 16 vCPUs (AMD EPYC), summing to 12 min.", "r²SCAN+U single point with band energies, 3 runs (30 atoms, 120 k-points, spin-polarised): from 39 s (bands at 39 k-points) to 51 s (bands at 38 k-points) on 16 vCPUs (AMD EPYC), summing to 2.3 min.", "Together these used 3.9 vCPU-hours."]}}